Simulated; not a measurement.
{"formula": "CePSe", "space_group": "C2/m", "property": "electric field gradients and quadrupole couplings", "method": {"name": "r²SCAN", "program": "dft", "known_error": "These runs use the DFT code's usual PAW data, as the ground state did."}, "notes": ["The gradients are for atoms at rest. Vzz is the tensor's principal value of largest size. A site's number counts its element's sites in the structure's order.", "Spin–orbit coupling is left out, which can move the gradients at and beside Ce. In our tests it moved some heavy elements' by next to nothing, and Bi's in Bi₂Se₃ by over half.", "The gradients are those of the magnetic state, whose order, uneven filling of the orbitals or slight distortion can give a site a gradient or an asymmetry that the structure's symmetry forbids. Where it makes a site's atoms differ, the largest is given.", "The remaining notes are on the crystal's structure and ground state.", "r²SCAN leaves the 4f electron of trivalent Ce at the Fermi level, which can make an insulator a metal. A partly filled 4f shell has several states in r²SCAN, and a calculation can end in one that is up to 0.1 eV per atom above the lowest.", "r²SCAN can give a metal moments that are too large, or that the real one lacks, and can choose the wrong order."], "caution": "Some of these results are doubtful; see the notes after them.", "structure": {"cell": {"a": 18.346, "b": 5.702, "c": 5.795, "beta": 107.45}, "sites": [["Ce", "4i", 0.1061, 0, 0.345], ["Ce", "4i", 0.3802, 0, 0.1397], ["P", "8j", 0.247, 0.1992, 0.6836], ["Se", "4i", 0.0705, 0, 0.8157], ["Se", "4i", 0.4389, 0, 0.6917]], "relaxed_in": "r²SCAN", "starting_structure": "a guess, made by putting other elements into another crystal's structure, and relaxing or resizing it with learned potentials"}, "values": {"sites": {"Ce1": {"Vzz_1e21_V_per_m2": null}, "Ce2": {"Vzz_1e21_V_per_m2": null}, "P": {"Vzz_1e21_V_per_m2": -11.7, "asymmetry": 0.65}, "Se1": {"Vzz_1e21_V_per_m2": -2.29, "asymmetry": 0.35}, "Se2": {"Vzz_1e21_V_per_m2": 3.71, "asymmetry": 0.25}}}, "ground_state": {"method": "r²SCAN", "program": "dft", "energy_above_hull_meV_per_atom": 0, "magnetic_order": "ferromagnetic", "kind_of_order_is_decided_in_this_method": false}, "notes_on_the_results": {"notes": ["In 10²¹ V/m², Vzz comes out as +5.47 (asymmetry 0.47) at Ce1 and +6.64 (asymmetry 0.40) at Ce2. That isn't given as a value, since the f shell may be partly filled, and this calculation can't be relied on for which of its orbitals are filled.", "At Se1 and Se2, a coarser mesh of k-points may change the gradient by up to a quarter, or by 0.04 × 10²¹ V/m² where it is small.", "The remaining notes are on the crystal's structure and ground state.", "The crystal's relaxation began in space group Imma with 12 atoms in the primitive cell, and didn't keep that symmetry.", "Learned potentials relaxed some other structures of this formula and put them higher, and DFT didn't calculate them, so one may still be lower.", "The magnetic order is undecided, since the lowest states are too close to rank with confidence.", "The ground state's bands, in r²SCAN, touch or overlap only slightly, and that functional can close a real gap."]}, "run_times": {"this_property": ["r²SCAN single point with electric field gradients (24 atoms, 336 k-points, spin-polarised): 8.1 min on 16 vCPUs (Intel Xeon).", "r²SCAN single point with electric field gradients on a coarser k-mesh as a check (24 atoms, 160 k-points, spin-polarised): 11 min on 16 vCPUs (Intel Xeon).", "Together these used 5.1 vCPU-hours."]}}